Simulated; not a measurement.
{"material": "β-Al₁.₅Ga₀.₅O₃/β-Al₁.₂₅Ga₀.₇₅O₃ on β-Al₁.₂₅Ga₀.₇₅O₃(001)", "family": "junctions of β-Ga₂O₃'s alloys", "design": {"substrate": "beta-Al1.25Ga0.75O3", "face": "001", "first": "beta-Al1.5Ga0.5O3", "second": "beta-Al1.25Ga0.75O3"}, "junction": "β-Al₁.₅Ga₀.₅O₃/β-Al₁.₂₅Ga₀.₇₅O₃ on β-Al₁.₂₅Ga₀.₇₅O₃(001)", "structure": "β-gallia", "substrate": "β-Al₁.₂₅Ga₀.₇₅O₃", "face": "(001)", "method": {"program": "dft", "version": "0.2.0 for most permittivities and relaxations of superlattices", "settings": "PAW at 520 eV. Each layer is relaxed in r²SCAN as a strained bulk crystal. Its band edges are those of a dielectric-dependent hybrid, which is PBE0 with its share of exact exchange set once to the inverse of the layer's electronic permittivity in r²SCAN. r²SCAN adds the shifts from a finer k-mesh and from spin–orbit coupling. The potentials at the atoms of an r²SCAN superlattice line up the two layers, whose middles are held while the interfaces relax, and the barriers are the mean of its two interfaces'."}, "check_against_measurements": {"summary": "The barrier for electrons was compared with 10 measured junctions of β-(Al,Ga)₂O₃ on β-Ga₂O₃ (Bhuiyan et al., 2020, 2021 and 2023; Wakabayashi et al., 2018), each a valence offset from photoemission plus measured gaps, with up to 52% Al, which was rounded to eighths. Its mean error was 0.07 eV in a value and 0.12 eV in a change between two junctions, but nine of the ten come from one laboratory and are uncertain by 0.15 to 0.2 eV, and four are on (100), which isn't offered here since its calculated value depends by up to 0.2 eV on where the alloy's cell is cut. The barrier for holes, on which the type of alignment rests, failed its check, and the face's effect, alloys with In or more Al, other substrates and the gaps are unchecked.", "properties": {"barrier for electrons": {"bar": "met", "least_change_taken_as_resolved": "0.2 eV"}}, "failed": {"barrier for holes": "an error in a change of 0.133 eV, against a bar of 0.06 and 0.125 for predicting no change"}}, "warnings": "An alloy is one small ordered cell, the interfaces are undoped, and the atoms don't vibrate. Whether a layer could be grown, or would relax its strain, separate or take another structure, is untested.", "definitions": "The barrier for electrons is the second layer's conduction edge less the first's, and that for holes is the first's valence edge less the second's. Of the four methods, the last is the result, and the only one that the check against measurements speaks of. The substrate only sets the lattice in the plane. Strain is positive under tension, against a lattice that in an alloy is interpolated linearly between calculated ones.", "barriers_from_the_first_layer_into_the_second_eV": {"r²SCAN": {"electrons": -0.169, "holes": -0.024}, "HSE06": {"electrons": -0.154, "holes": -0.03}, "dielectric-dependent hybrid": {"electrons": -0.184, "holes": -0.087}, "that hybrid with spin–orbit coupling": {"electrons": -0.184, "holes": -0.087}}, "calculated_alignment": "between straddling and staggered, as one barrier is under 0.1 eV", "layers": [{"material": "β-Al₁.₅Ga₀.₅O₃", "is_an_ordered_model_of_an_alloy": true, "strains_along_the_cell_vectors_in_the_plane_percent": [0.47, 0.54], "principal_strains_in_the_plane_percent": [0.47, 0.54], "strain_along_the_growth_percent": -0.38, "mean_bonds_A": {"Al–O": 1.933, "Al–O in tetrahedra": 1.774, "Ga–O in tetrahedra": 1.84}, "electronic_permittivity_r2scan": 3.16, "share_of_exact_exchange": 0.316, "orbitals_of_the_edges_r2scan": {"valence": {"O 2p": 0.98, "Al 3p": 0.01}, "conduction": {"O 2s": 0.3, "O 2p": 0.084, "Al 3s": 0.26, "Al 3p": 0.016, "Ga 4s": 0.337}}, "gap_eV": {"r²SCAN": 4.396, "HSE06": 5.528, "dielectric-dependent hybrid": 6.972, "that hybrid with spin–orbit coupling": 6.972}, "structure_before_relaxing_A": {"symbols": ["O", "O", "O", "O", "O", "O", "O", "O", "O", "O", "O", "O", "Al", "Al", "Al", "Al", "Al", "Ga", "Al", "Ga"], "cell": [[11.975, 0.0, 0.0], [0.0, 2.958, 0.0], [-1.365767, 0.0, 5.482274]], "positions": [[1.825641, 0.0, 0.60305], [7.813141, 1.479, 0.60305], [5.588598, 0.0, 1.408944], [11.576098, 1.479, 1.408944], [9.306485, 0.0, 2.395754], [3.318985, 1.479, 2.395754], [1.302748, 0.0, 3.08652], [7.290248, 1.479, 3.08652], [5.020635, 0.0, 4.07333], [-0.966865, 1.479, 4.07333], [8.783593, 0.0, 4.879224], [2.796093, 1.479, 4.879224], [7.474649, 0.0, 1.721434], [1.487149, 1.479, 1.721434], [3.134584, 0.0, 3.76084], [9.122084, 1.479, 3.76084], [10.617268, 0.0, 1.123866], [4.629768, 1.479, 1.123866], [-0.008034, 0.0, 4.358408], [5.979466, 1.479, 4.358408]]}, "structure_after_relaxing_A": {"symbols": ["O", "O", "O", "O", "O", "O", "O", "O", "O", "O", "O", "O", "Al", "Al", "Al", "Al", "Al", "Ga", "Al", "Ga"], "cell": [[11.975, 0.0, 0.0], [0.0, 2.958, 0.0], [-1.39104, 0.0, 5.478032]], "positions": [[1.724972, -0.0, 0.597236], [7.817035, 1.479, 0.634354], [5.662802, 0.0, 1.433754], [11.545634, 1.479, 1.407199], [9.329773, 0.0, 2.378581], [3.237792, 1.479, 2.383704], [1.254187, -0.0, 3.099451], [7.346168, 1.479, 3.094328], [4.921158, -0.0, 4.044278], [-0.961674, 1.479, 4.070833], [8.858988, 0.0, 4.880796], [2.766925, 1.479, 4.843678], [7.502792, 0.0, 1.751148], [1.415652, 1.479, 1.721337], [3.081168, -0.0, 3.726884], [9.168308, 1.479, 3.756695], [10.624508, 0.0, 1.122843], [4.623632, 1.479, 1.129481], [-0.040548, -0.0, 4.355189], [5.960328, 1.479, 4.348551]]}}, {"material": "β-Al₁.₂₅Ga₀.₇₅O₃", "is_an_ordered_model_of_an_alloy": true, "strains_along_the_cell_vectors_in_the_plane_percent": [0.0, 0.0], "principal_strains_in_the_plane_percent": [0.0, 0.0], "strain_along_the_growth_percent": -0.11, "mean_bonds_A": {"Al–O": 1.93, "Al–O in tetrahedra": 1.783, "Ga–O in tetrahedra": 1.836}, "electronic_permittivity_r2scan": 3.25, "share_of_exact_exchange": 0.308, "orbitals_of_the_edges_r2scan": {"valence": {"O 2p": 0.981, "Al 3p": 0.006, "Ga 4p": 0.006}, "conduction": {"O 2s": 0.308, "O 2p": 0.065, "Al 3s": 0.233, "Al 3p": 0.005, "Ga 4s": 0.38, "Ga 4p": 0.009}}, "gap_eV": {"r²SCAN": 4.203, "HSE06": 5.343, "dielectric-dependent hybrid": 6.701, "that hybrid with spin–orbit coupling": 6.701}, "structure_before_relaxing_A": {"symbols": ["O", "O", "O", "O", "O", "O", "O", "O", "O", "O", "O", "O", "Al", "Al", "Al", "Al", "Al", "Ga", "Ga", "Ga"], "cell": [[11.975, 0.0, 0.0], [0.0, 2.958, 0.0], [-1.372585, 0.0, 5.521966]], "positions": [[1.824891, 0.0, 0.607416], [7.812391, 1.479, 0.607416], [5.586846, 0.0, 1.419145], [11.574346, 1.479, 1.419145], [9.303506, 0.0, 2.413099], [3.316006, 1.479, 2.413099], [1.29891, 0.0, 3.108867], [7.28641, 1.479, 3.108867], [5.01557, 0.0, 4.102821], [-0.97193, 1.479, 4.102821], [8.777525, 0.0, 4.91455], [2.790025, 1.479, 4.91455], [7.472508, 0.0, 1.733897], [1.485008, 1.479, 1.733897], [3.129907, 0.0, 3.788069], [9.117407, 1.479, 3.788069], [10.61587, 0.0, 1.132003], [4.62837, 1.479, 1.132003], [-0.013455, 0.0, 4.389963], [5.974045, 1.479, 4.389963]]}, "structure_after_relaxing_A": {"symbols": ["O", "O", "O", "O", "O", "O", "O", "O", "O", "O", "O", "O", "Al", "Al", "Al", "Al", "Al", "Ga", "Ga", "Ga"], "cell": [[11.975, 0.0, 0.0], [0.0, 2.958, 0.0], [-1.40248, 0.0, 5.516134]], "positions": [[1.77551, 0.0, 0.654112], [7.805622, 1.479, 0.640788], [5.653427, 0.0, 1.434917], [11.550552, 1.479, 1.408937], [9.306945, -0.0, 2.388745], [3.261224, 1.479, 2.412826], [1.291428, -0.0, 3.087577], [7.324109, 1.479, 3.107372], [4.928849, -0.0, 4.078783], [-1.04264, 1.479, 4.078169], [8.811612, 0.0, 4.920395], [2.761918, 1.479, 4.868961], [7.490085, 0.0, 1.754527], [1.427447, 1.479, 1.753125], [3.104338, -0.0, 3.74991], [9.116916, 1.479, 3.78177], [10.609317, -0.0, 1.13047], [4.616356, 1.479, 1.125934], [-0.029895, 0.0, 4.397177], [5.962082, 1.479, 4.386839]]}}], "superlattice": {"thicknesses_A": {"β-Al₁.₂₅Ga₀.₇₅O₃": 13.8, "β-Al₁.₅Ga₀.₅O₃": 13.7}, "atoms_held": [1, 4, 7, 10, 13, 16, 19, 21, 23, 25, 26, 28, 31, 34, 37, 39, 41, 44, 46, 48, 51, 53, 54, 56, 58, 60, 63, 66, 69, 72, 75, 78, 80, 82, 85, 88, 91, 93, 95, 98], "structure_before_relaxing_A": {"symbols": ["O", "O", "O", "O", "O", "O", "O", "O", "O", "O", "O", "O", "O", "O", "O", "O", "O", "O", "O", "O", "O", "O", "O", "O", "O", "O", "O", "O", "O", "O", "Al", "Al", "Al", "Al", "Al", "Al", "Al", "Al", "Al", "Al", "Al", "Al", "Al", "Ga", "Ga", "Ga", "Ga", "Ga", "Ga", "Ga", "O", "O", "O", "O", "O", "O", "O", "O", "O", "O", "O", "O", "O", "O", "O", "O", "O", "O", "O", "O", "O", "O", "O", "O", "O", "O", "O", "O", "O", "O", "Al", "Al", "Al", "Al", "Al", "Al", "Al", "Al", "Al", "Al", "Al", "Al", "Ga", "Ga", "Al", "Al", "Al", "Ga", "Ga", "Ga"], "cell": [[11.975, 0.0, 0.0], [0.0, 2.958, 0.0], [4.9912, 0.0, 27.485415]], "positions": [[1.77551, 0.0, 0.654112], [12.34803, 0.0, 6.170246], [10.94555, 0.0, 11.68638], [7.805622, 1.479, 0.640788], [6.403142, 1.479, 6.156922], [5.000662, 1.479, 11.673056], [5.653427, 0.0, 1.434917], [4.250947, 0.0, 6.951051], [2.848467, 0.0, 12.467185], [11.550552, 1.479, 1.408937], [10.148072, 1.479, 6.925071], [8.745592, 1.479, 12.441205], [9.306945, 0.0, 2.388745], [7.904465, 0.0, 7.904879], [6.501985, 0.0, 13.421013], [3.261224, 1.479, 2.412826], [1.858744, 1.479, 7.92896], [12.431264, 1.479, 13.445094], [1.291428, 0.0, 3.087577], [11.863948, 0.0, 8.603711], [7.324109, 1.479, 3.107372], [5.921629, 1.479, 8.623506], [4.928849, 0.0, 4.078783], [3.526369, 0.0, 9.594917], [10.93236, 1.479, 4.078169], [9.52988, 1.479, 9.594303], [8.811612, 0.0, 4.920395], [7.409132, 0.0, 10.436529], [2.761918, 1.479, 4.868961], [13.334438, 1.479, 10.385095], [7.490085, 0.0, 1.754527], [6.087605, 0.0, 7.270661], [4.685125, 0.0, 12.786795], [1.427447, 1.479, 1.753125], [11.999967, 1.479, 7.269259], [10.597487, 1.479, 12.785393], [3.104338, 0.0, 3.74991], [1.701858, 0.0, 9.266044], [9.116916, 1.479, 3.78177], [7.714436, 1.479, 9.297904], [10.609317, 0.0, 1.13047], [9.206837, 0.0, 6.646604], [7.804357, 0.0, 12.162738], [4.616356, 1.479, 1.125934], [3.213876, 1.479, 6.642068], [13.786396, 1.479, 12.158202], [11.945105, 0.0, 4.397177], [10.542625, 0.0, 9.913311], [5.962082, 1.479, 4.386839], [4.559602, 1.479, 9.902973], [9.498252, 0.0, 17.126587], [8.107212, 0.0, 22.604619], [3.615315, 1.479, 17.163705], [14.199275, 1.479, 22.641737], [13.436082, 0.0, 17.963105], [12.045042, 0.0, 23.441137], [7.343914, 1.479, 17.93655], [5.952874, 1.479, 23.414582], [5.128053, 0.0, 18.907932], [15.712013, 0.0, 24.385964], [11.011072, 1.479, 18.913055], [9.620032, 1.479, 24.391087], [10.418507, 0.0, 14.15077], [9.027467, 0.0, 19.628802], [7.636427, 0.0, 25.106834], [4.535488, 1.479, 14.145647], [15.119448, 1.479, 19.623679], [13.728408, 1.479, 25.101711], [14.085478, 0.0, 15.095597], [12.694438, 0.0, 20.573629], [11.303398, 0.0, 26.051661], [8.202646, 1.479, 15.122152], [6.811606, 1.479, 20.600184], [5.420566, 1.479, 26.078216], [6.048308, 0.0, 15.932115], [4.657268, 0.0, 21.410147], [15.241228, 0.0, 26.888179], [11.931245, 1.479, 15.894997], [10.540205, 1.479, 21.373029], [9.149165, 1.479, 26.851061], [15.276072, 0.0, 18.280499], [13.885032, 0.0, 23.758531], [9.188932, 1.479, 18.250688], [7.797892, 1.479, 23.72872], [12.245488, 0.0, 14.778203], [10.854448, 0.0, 20.256235], [9.463408, 0.0, 25.734267], [6.357628, 1.479, 14.808014], [4.966588, 1.479, 20.286046], [15.550548, 1.479, 25.764078], [6.422788, 0.0, 17.652194], [5.031748, 0.0, 23.130226], [12.396912, 1.479, 17.658832], [11.005872, 1.479, 23.136864], [9.123772, 0.0, 15.406508], [7.732732, 0.0, 20.88454], [6.341692, 0.0, 26.362572], [3.149648, 1.479, 15.39987], [13.733608, 1.479, 20.877902], [12.342568, 1.479, 26.355934]]}, "structure_after_relaxing_A": {"symbols": ["O", "O", "O", "O", "O", "O", "O", "O", "O", "O", "O", "O", "O", "O", "O", "O", "O", "O", "O", "O", "O", "O", "O", "O", "O", "O", "O", "O", "O", "O", "Al", "Al", "Al", "Al", "Al", "Al", "Al", "Al", "Al", "Al", "Al", "Al", "Al", "Ga", "Ga", "Ga", "Ga", "Ga", "Ga", "Ga", "O", "O", "O", "O", "O", "O", "O", "O", "O", "O", "O", "O", "O", "O", "O", "O", "O", "O", "O", "O", "O", "O", "O", "O", "O", "O", "O", "O", "O", "O", "Al", "Al", "Al", "Al", "Al", "Al", "Al", "Al", "Al", "Al", "Al", "Al", "Ga", "Ga", "Al", "Al", "Al", "Ga", "Ga", "Ga"], "cell": [[11.975, 0.0, 0.0], [0.0, 2.958, 0.0], [4.9912, 0.0, 27.485415]], "positions": [[1.733508, 0.0, 0.594975], [12.34803, 0.0, 6.170246], [10.930473, -0.0, 11.702376], [7.807733, 1.479, 0.643111], [6.403142, 1.479, 6.156922], [5.00371, 1.479, 11.67197], [5.660937, -0.0, 1.442124], [4.250947, 0.0, 6.951051], [2.843838, -0.0, 12.468871], [11.547657, 1.479, 1.432276], [10.148072, 1.479, 6.925071], [8.740481, 1.479, 12.432083], [9.305966, -0.0, 2.394757], [7.904465, 0.0, 7.904879], [6.52238, 0.0, 13.415173], [3.253155, 1.479, 2.396806], [1.858744, 1.479, 7.92896], [12.412451, 1.479, 13.448532], [1.291009, 0.0, 3.077588], [11.863948, 0.0, 8.603711], [7.325745, 1.479, 3.11075], [5.921629, 1.479, 8.623506], [4.925108, 0.0, 4.075162], [3.526369, 0.0, 9.594917], [10.929612, 1.479, 4.087383], [9.52988, 1.479, 9.594303], [8.811612, 0.0, 4.920395], [7.405489, 0.0, 10.430229], [2.761918, 1.479, 4.868961], [13.331163, 1.479, 10.387741], [7.495035, -0.0, 1.758358], [6.087605, 0.0, 7.270661], [4.687447, 0.0, 12.78711], [1.427568, 1.479, 1.719653], [11.999967, 1.479, 7.269259], [10.580647, 1.479, 12.805928], [3.094073, 0.0, 3.744692], [1.701858, 0.0, 9.266044], [9.116781, 1.479, 3.785912], [7.714436, 1.479, 9.297904], [10.61849, -0.0, 1.151652], [9.206837, 0.0, 6.646604], [7.809286, 0.0, 12.147528], [4.626232, 1.479, 1.134513], [3.213876, 1.479, 6.642068], [13.776671, 1.479, 12.162815], [11.945105, 0.0, 4.397177], [10.544679, -0.0, 9.921226], [5.962082, 1.479, 4.386839], [4.559784, 1.479, 9.901367], [9.496369, -0.0, 17.126475], [8.107212, 0.0, 22.604619], [3.619474, 1.479, 17.163494], [14.199275, 1.479, 22.641737], [13.436082, 0.0, 17.963105], [12.046015, 0.0, 23.441535], [7.343914, 1.479, 17.93655], [5.953298, 1.479, 23.414634], [5.128053, 0.0, 18.907932], [15.713392, -0.0, 24.392405], [11.011072, 1.479, 18.913055], [9.620633, 1.479, 24.392273], [10.418288, -0.0, 14.162251], [9.027467, 0.0, 19.628802], [7.636692, -0.0, 25.10725], [4.537266, 1.479, 14.132721], [15.119448, 1.479, 19.623679], [13.729956, 1.479, 25.108324], [14.097731, 0.0, 15.096761], [12.694438, 0.0, 20.573629], [11.30427, -0.0, 26.054072], [8.203328, 1.479, 15.112504], [6.811606, 1.479, 20.600184], [5.421031, 1.479, 26.082899], [6.051352, 0.0, 15.923824], [4.657268, 0.0, 21.410147], [15.245184, -0.0, 26.907282], [11.938825, 1.479, 15.898215], [10.540205, 1.479, 21.373029], [9.151285, 1.479, 26.854307], [15.276072, 0.0, 18.280499], [13.887732, -0.0, 23.762876], [9.188932, 1.479, 18.250688], [7.798588, 1.479, 23.730052], [12.260857, 0.0, 14.784563], [10.854448, 0.0, 20.256235], [9.464085, -0.0, 25.737477], [6.358624, 1.479, 14.794322], [4.966588, 1.479, 20.286046], [15.550505, 1.479, 25.778557], [6.420965, 0.0, 17.648688], [5.031748, 0.0, 23.130226], [12.398162, 1.479, 17.662578], [11.005872, 1.479, 23.136864], [9.118039, -0.0, 15.410214], [7.732732, 0.0, 20.88454], [6.342355, -0.0, 26.363271], [3.160329, 1.479, 15.397795], [13.733608, 1.479, 20.877902], [12.342101, 1.479, 26.362205]]}}, "run_times": ["r²SCAN relaxation of a strained layer in the DFT code, 2 runs (20 atoms): 23 to 52 s each on 16 vCPUs (AMD EPYC, Intel Xeon).", "r²SCAN bands and permittivity of a strained layer in the DFT code, 2 runs (20 atoms): 89 to 208 s each on 16 vCPUs (AMD EPYC, Intel Xeon).", "r²SCAN, HSE06, dielectric-dependent hybrid and spin–orbit levels of a strained layer in the DFT code, 2 runs (20 atoms): 55 to 59 s each on 16 vCPUs (AMD EPYC).", "r²SCAN relaxation of the superlattice (100 atoms): 109 s on 16 vCPUs (AMD EPYC)."]}